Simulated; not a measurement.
{"formula": "CaCuSb", "space_group": "P6_3/mmc", "property": "phonon-limited electrical resistivity", "method": {"name": "An attempt at harmonic phonons and their coupling to the electrons by linear response in r²SCAN, without spin–orbit coupling, and then at the Boltzmann equation, whose result our own script scales to the converged plasma energy", "program": "dft"}, "notes": ["The DFT code relaxed the crystal again in r²SCAN, where its volume is the same. Linear response gave its harmonic phonons and their coupling to the electrons, on a mesh that stands for a supercell 13 Å wide. The electrons' smearing of 0.4 eV, with which the phonons were calculated, can hide a weak charge-density wave. For the sums over the Fermi surface, the phonons and their coupling were interpolated onto a much denser mesh."], "caution": "Some of these results are doubtful; see the notes after them.", "values": {"resistivity_300K_microohm_cm": null}, "structure": {"cell": {"a": 4.432, "c": 8.241}, "sites": [["Ca", "2a", 0, 0, 0], ["Cu", "2c", "1/3", "2/3", 0.25], ["Sb", "2d", "1/3", "2/3", 0.75]], "relaxed_in": "r²SCAN", "starting_structure": "a measured one from the Crystallography Open Database"}, "ground_state": {"method": "r²SCAN", "program": "dft", "energy_above_hull_meV_per_atom": 0, "magnetic_order": "none"}, "notes_on_the_results": {"notes": ["No value is given. It is a semimetal or a poor metal, with a plasma energy of 0.2 eV in r²SCAN, whose few carriers depend too much on the functional and the mesh.", "Its Fermi surface has features that are too fine for the mesh. The run's numbers follow all the same. They may be far off.", "By the Boltzmann equation, phonons give a perfect crystal 273 μΩ cm at 300 K, as the inverse of its mean conductivity. It is 203 in the plane of a and b, and 877 along c.", "Carriers, in r²SCAN: a plasma energy of 0.19 eV, 0.01 states per eV per atom at the Fermi level, and a root mean square speed of 0.17 × 10⁶ m/s. The plasma energy is a root mean square over directions. It is 0.218 in the plane of a and b, and 0.107 along c. The density of states is averaged over much less than 0.1 eV, and a mean over that range differs from it.", "Scattering: λ = 0.05, and λ_tr = 0.14 with each collision counted by how much it turns the current. Half of λ_tr comes from phonons under 9.0 meV. The lifetime, by Drude's formula, is 505 fs.", "In μΩ cm, the resistivity is 1207 λ_tr over the square of the plasma energy in eV, times 0.98 for how fully 300 K excites the phonons, and times 0.06 for the rest: the current favours the states that scatter least, and the bands change within kT of the Fermi level. With only the temperature and the phonons' excitation changed, as in Ziman's formula, it rises by 0.347% per K at 300 K, and falls to 55 μΩ cm at 77 K, where that formula errs high. Half of the resistivity at 77 K comes from phonons under 8.9 meV.", "The mean free path, weighted by the current, is 271 nm. A square wire 8 nm wide along the best of three directions at right angles would have 3585 μΩ cm, if its walls scatter every electron diffusely. Wires in other directions may differ: in our two tests on cubic metals, they gave up to 7% more in NiAl, and about twice as much in ReO₃.", "By Drude's formula, the resistivity is scaled from the plasma energy on the Fermi surface's mesh to the converged one. The mean free path isn't scaled, and its change with the mesh isn't given. With an eighth of the points on the mesh for the Fermi surface, the resistivity comes out 367% higher, and changes by up to 420% along single directions, and the wire's differs by 4%. That is usually mostly the coarser mesh's own error, and no error bar. The density of states on the mesh for the Fermi surface is 924% above the converged one, so λ is probably about as much too high. The figure that is given for the states at the Fermi level is the converged one, and not the mesh's. The phonons' own mesh wasn't refined. At q = (0.5, 0, 0) and q = (0.5, 0, 0.5) in the reciprocal axes of the cell that is given, where a distortion would double the primitive cell, the phonons are merely interpolated, so an instability there could be missed.", "The remaining notes are on the crystal's structure and ground state.", "The ground state's bands, in r²SCAN, touch or overlap only slightly, and that functional can close a real gap.", "Spin–orbit coupling takes the ground state's density of states at the Fermi level from 0.02 to 0.06 per eV per atom."], "on_the_method": {"known_error": "In our tests it gave 0.35 to 1.6 times the measured resistivities of 37 compounds, and typically 0.85 times. Those runs had passed the checks that this one failed."}}, "run_times": {"this_property": ["r²SCAN single point, 2 runs (6 atoms): 7 s (75 k-points) and 14 s (726 k-points) on 4 vCPUs (AMD EPYC).", "r²SCAN relaxation (6 atoms, 405 k-points, 2 steps): 14 s on 4 vCPUs (AMD EPYC).", "r²SCAN DFPT electron–phonon coupling with its ground state, Boltzmann resistivity and Eliashberg equations (6 atoms, 486 k-points, 18-point q-mesh, 3,888-point fine k- and q-mesh): 15 min on 60 vCPUs (AMD EPYC).", "Together these used 15 vCPU-hours."]}}